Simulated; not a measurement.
{"formula": "ZnNiTe3O8", "space_group": "C2", "property": "band gap", "method": {"name": "HSE06, without phonons or spin–orbit coupling, but for the values that name the coupling", "program": "dft", "known_error": "In our tests on 44 magnetic insulators of 3d metals, HSE06 missed the measured gap, mostly an edge of absorption, by 0.7 eV on average, and was usually too wide."}, "notes": ["Whether the gap is direct is judged in the zone of the magnetic cell, which is twice as large as the crystal's primitive cell and folds its bands.", "Excitations within a partly filled d shell can absorb light far below this gap.", "That is with the moments along c, and is only an estimate, since a magnet's band edges may be other states in the two methods.", "The remaining notes are on the crystal's structure and ground state.", "r²SCAN+U can choose the wrong magnetic order, or give one to a crystal that really has none."], "values": {"band_gap_eV": 4.5, "gap_type": "direct", "least_direct_gap_eV": 4.5, "band_gap_with_spin_orbit_eV": 4.47, "sizes_of_the_largest_moments_within_atomic_spheres_μB": {"Ni": 1.72}}, "structure": {"cell": {"a": 12.536, "b": 5.213, "c": 11.646, "beta": 98.86}, "sites": [["Zn", "4c", 0.2302, 0, 0.0969], ["Ni", "4c", 0.2341, 0.6104, 0.6046], ["Te", "2a", 0, 0.6465, 0], ["Te", "2b", 0, 0.9682, 0.5], ["Te", "4c", 0.1351, 0.9908, 0.8012], ["Te", "4c", 0.137, 0.61, 0.3101], ["O", "4c", 0.0808, 0.8732, 0.1047], ["O", "4c", 0.0812, 0.7394, 0.6033], ["O", "4c", 0.1138, 0.6736, 0.8863], ["O", "4c", 0.1135, 0.9371, 0.3851], ["O", "4c", 0.1982, 0.4407, 0.4475], ["O", "4c", 0.2011, 0.1597, 0.9375], ["O", "4c", 0.2318, 0.2796, 0.714], ["O", "4c", 0.2372, 0.3028, 0.226]], "relaxed_in": "r²SCAN+U (U = 2.4 eV on Ni)", "starting_structure": "a calculated one from the Materials Project"}, "ground_state": {"method": "r²SCAN+U", "program": "dft", "energy_above_hull_meV_per_atom": 1, "band_gap_eV": 3.61, "band_gap_with_spin_orbit_eV": 3.59, "magnetic_order": "antiferromagnetic"}, "notes_on_the_results": {"notes": ["The gap with spin–orbit coupling is HSE06's, less the 0.03 eV that the coupling takes from the gap in r²SCAN+U on this structure."]}, "run_times": {"this_property": ["HSE06 single point with band energies (52 atoms, 10 k-points, bands at 5 k-points, spin-polarised): 3.7 min on 32 vCPUs (AMD EPYC)."]}}